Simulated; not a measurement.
{"formula": "Sc4AlSnN2", "space_group": "P-6m2", "property": "plasma frequency and Fermi velocity", "method": {"name": "r²SCAN", "program": "The DFT code and BoltzTraP2 26.3.1", "known_error": "In our tests on 28 metals, its plasma frequencies missed the measured ones by 13% in the median and were mostly too high, most of all in the magnets Fe and FeSn, at 1.7 and 2.6 times the measured."}, "notes": ["BoltzTraP2 interpolated the bands from 770 irreducible k-points. The sums over the Fermi surface are at 300 K, without spin–orbit coupling. The plasma frequency is Drude's, unscreened. All electrons are taken to have one mean free path λ, which isn't calculated. Correlations that make electrons heavier are left out."], "structure": {"cell": {"a": 3.252, "c": 14.447}, "sites": [["Sc", "2g", 0, 0, 0.331], ["Sc", "2h", "1/3", "2/3", 0.1643], ["Al", "1a", 0, 0, 0], ["Sn", "1d", "1/3", "2/3", 0.5], ["N", "2i", "2/3", "1/3", 0.2501]], "relaxed_in": "r²SCAN", "starting_structure": "a calculated one from the Open Quantum Materials Database"}, "values": {"plasma_frequency_eV": 3.89, "rms_fermi_velocity_1e5_m_per_s": 4.72, "resistivity_times_mean_free_path_1e-16_ohm_m2": 16.2, "lowest_plasma_frequency_eV": 1.62, "highest_plasma_frequency_eV": 4.62, "resistivity_times_mean_free_path_along_best_axis_1e-16_ohm_m2": 11.7, "resistivity_times_mean_free_path_along_worst_axis_1e-16_ohm_m2": 68.2}, "ground_state": {"method": "r²SCAN", "program": "dft", "energy_above_hull_meV_per_atom": 103, "magnetic_order": "none"}, "notes_on_the_results": {"notes": ["The plasma frequency is 4.62 eV in the ab plane and 1.62 along c, with a root mean square of 3.89. On their own k-mesh, these sums have 0.43 states per eV and atom at the Fermi level.", "The resistivity times λ is 11.7 × 10⁻¹⁶ Ω m² in the ab plane and 68.2 along c, with a harmonic mean of 16.2."]}, "run_times": {"this_property": ["r²SCAN single point with band energies, 2 runs (8 atoms, 432 k-points): 14 s (bands at 72 k-points) and 20 s (bands at 132 k-points) on 4 vCPUs (AMD EPYC).", "r²SCAN single point with band energies, 5 runs (8 atoms, 432 k-points): from 11 s to 20 s (both of those: bands at 320 k-points) on 16 vCPUs (AMD EPYC), summing to 76 s.", "BoltzTraP2, band interpolation and Boltzmann transport, 4 runs (8 atoms, 5 bands): from 7 s (132 irreducible k-points) to 11 s (770 irreducible k-points) on 4 vCPUs (AMD EPYC), summing to 34 s.", "Together these used 25 vCPU-minutes."]}}